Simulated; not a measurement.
{"formula": "KCa(CO3)F", "space_group": "P-6m2", "property": "band gap under pressure", "method": {"name": "r²SCAN, from cells of slightly less and more volume with the shape and atoms relaxed, at 0 K", "program": "dft", "known_error": "In our tests of r²SCAN on nine mostly stiff crystals without moments, the gap's dE/d ln V was on average 1.0 eV from the measured one and its dE/dP 7 meV per GPa, though a soft crystal's error per GPa can be many times that."}, "notes": ["The remaining notes are on the crystal's structure and ground state.", "The gap in r²SCAN is typically 20 to 30% too narrow, by our tests."], "structure": {"cell": {"a": 5.079, "c": 4.457}, "sites": [["K", "1a", 0, 0, 0], ["Ca", "1d", "1/3", "2/3", 0.5], ["C", "1f", "2/3", "1/3", 0.5], ["O", "3k", 0.8127, 0.1873, 0.5], ["F", "1c", "1/3", "2/3", 0]], "relaxed_in": "r²SCAN", "starting_structure": "a measured one from the Crystallography Open Database"}, "values": {"gap_slope_with_pressure_meV_per_GPa": 42.9, "gap_slope_with_log_volume_eV": -2.55, "least_direct_gap_slope_with_log_volume_eV": -2.56, "hydrostatic_bulk_modulus_GPa": 59.5}, "ground_state": {"method": "r²SCAN", "program": "dft", "energy_above_hull_meV_per_atom": 0, "band_gap_eV": 4.97, "magnetic_order": "none"}, "notes_on_the_results": {"notes": ["With 2% less and more volume (steps of 0.02 in ln V), and the shape and atoms relaxed, the pressure changes by +1.25 and −1.13 GPa, which is a bulk modulus of 59.5 GPa. Each 1% of volume changes a by 0.34% and c by 0.32%.", "The r²SCAN gap changes by +50 meV when squeezed and by −52 meV when stretched, so dE/d ln V is −2.55 eV and dE/dP is 42.9 meV per GPa.", "The gap stays direct, so the least direct gap has nearly the same slope."]}, "run_times": {"this_property": ["r²SCAN relaxation in a fixed cell, 5 runs (7 atoms, 576 k-points): from 8 s (1 step) to 16 s (3 steps) on 4 vCPUs (AMD EPYC), summing to 58 s.", "r²SCAN single point with band energies, 3 runs (7 atoms, 5×5×5 k-mesh, bands at 41 k-points): 6 to 8 s each on 4 vCPUs (AMD EPYC), summing to 21 s.", "Together these used 5.3 vCPU-minutes."]}}